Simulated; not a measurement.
{"material": "Cu₄Al with Bi on 1 of 4 Al sites", "family": "alloyed compounds of solder joints and wire bonds", "design": {"compound": "Cu4Al", "pad_additive": "none", "pad_percent": 30, "solder_additive": "Bi", "solder_percent": 10}, "formula": "Cu16Al3Bi", "started_from": "a structure of the plain compound from a list of calculated crystals, which a learned potential may have relaxed", "space_group_of_that_start": "P2_13", "method": "r²SCAN, at 0 K, with the cell and atoms relaxed and without spin–orbit coupling", "check_against_measurements": {"summary": "For plain compounds the change of volume passed its check against diffraction, where differences between two missed by 1.6 percentage points (root mean square, 106 crystals), or 2.1 for those of Fe and Co (19). So did an additive's effect on it in alloys without Fe or Co, missing by 0.8 in 10 series. The heat was compared with calorimetry on 52 crystals, and on 11 additions, whose effects it missed by 3.7 kJ for each mole of atoms, against a bar of 2.5, and the energy above rivals is unchecked.", "properties": {"change of volume": {"bar": "missed, with an error in an additive's effect of 1.01 percentage points in alloys with Fe or Co, the only ones that missed, against a bar of 1 and 1.7 for predicting no change", "least_change_taken_as_resolved": "2.2 percentage points"}, "heat of reaction": {"bar": "missed, with an error in a change of 11 kJ for each mole of atoms, against a bar of 8 and 27 for predicting no change", "least_change_taken_as_resolved": "11.1 kJ/mol of atoms"}}}, "warnings": "The compound is in the lowest of the ordered structures that were tried, which isn't always the one that is known, and it may form only when hot or under pressure. Most measured compounds of Cu, Ni, Fe and Co give out more heat than is calculated, so a positive heat needn't mean that one doesn't form. The rivals are the elements and a list of binary compounds, calculated in the same way, with no solid solutions or ternary compounds. Phonons aren't tested.", "volume_change_on_forming_from_the_solid_elements_percent": -3.3, "heat_of_formation_kJ_per_mole_of_atoms": -0.26, "energy_above_its_rivals_kJ_per_mole_of_atoms": 11.42, "rivals_lowest_mixture_by_shares_of_the_atoms": {"Cu": 0.35, "Bi": 0.05, "Cu3Al": 0.6}, "largest_move_of_an_atom_on_relaxing_angstrom": 0.18, "largest_strain_of_the_cells_shape_percent": 0.3, "passes_the_test_of_stability": false, "test_of_stability": "On relaxing, no atom moves by over 0.6 Å and the cell's shape strains by at most 12%. The crystal also lies at most 5 kJ for each mole of atoms above its rivals, or, if the compound without additives already lies above its own rivals, at most 5 kJ more than that.", "volume_cubic_angstrom_per_atom": 12.941, "density_g_per_cm3": 8.383, "structure_before_relaxing": {"cell_angstrom": [[4.5145, 2.6064, 3.686], [-4.5145, 2.6064, 3.686], [0.0, -5.2128, 3.686]], "symbols": ["Al", "Al", "Al", "Bi", "Cu", "Cu", "Cu", "Cu", "Cu", "Cu", "Cu", "Cu", "Cu", "Cu", "Cu", "Cu", "Cu", "Cu", "Cu", "Cu"], "fractional_positions": [[0.44002, 0.94002, 0.55998], [0.94002, 0.55998, 0.44002], [0.55998, 0.44002, 0.94002], [0.05998, 0.05998, 0.05998], [0.80874, 0.30874, 0.19126], [0.30874, 0.19126, 0.80874], [0.19126, 0.80874, 0.30874], [0.69126, 0.69126, 0.69126], [0.04818, 0.87581, 0.70115], [0.29885, 0.54818, 0.62419], [0.37581, 0.79885, 0.95182], [0.54818, 0.62419, 0.29885], [0.79885, 0.95182, 0.37581], [0.87581, 0.70115, 0.04818], [0.95182, 0.37581, 0.79885], [0.70115, 0.04818, 0.87581], [0.62419, 0.29885, 0.54818], [0.45182, 0.12419, 0.20115], [0.20115, 0.45182, 0.12419], [0.12419, 0.20115, 0.45182]]}, "structure_after_relaxing": {"cell_angstrom": [[4.5003, 2.5983, 3.6891], [-4.5003, 2.5983, 3.6891], [0.0, -5.1965, 3.6891]], "symbols": ["Al", "Al", "Al", "Bi", "Cu", "Cu", "Cu", "Cu", "Cu", "Cu", "Cu", "Cu", "Cu", "Cu", "Cu", "Cu", "Cu", "Cu", "Cu", "Cu"], "fractional_positions": [[0.43788, 0.94003, 0.56211], [0.94003, 0.56211, 0.43788], [0.56211, 0.43788, 0.94003], [0.05113, 0.05113, 0.05113], [0.79598, 0.31655, 0.20476], [0.31655, 0.20476, 0.79598], [0.20476, 0.79598, 0.31655], [0.69079, 0.69079, 0.69079], [0.05154, 0.85662, 0.68043], [0.30384, 0.55062, 0.62412], [0.3989, 0.78976, 0.95497], [0.55062, 0.62412, 0.30384], [0.78976, 0.95497, 0.3989], [0.85662, 0.68043, 0.05154], [0.95497, 0.3989, 0.78976], [0.68043, 0.05154, 0.85662], [0.62412, 0.30384, 0.55062], [0.4636, 0.12129, 0.20512], [0.20512, 0.4636, 0.12129], [0.12129, 0.20512, 0.4636]]}, "additives_sites": "One ordered arrangement, the lowest that the learned potential PET-MAD found on relaxing candidates. It also gave the starting volume.", "unused_percentage": "Where the design's additive is \"none\", nothing is added, and the percentage beside it has no effect.", "run_times": ["search of arrangements with the learned potential PET-MAD (20 atoms): 13 s on 16 vCPUs (AMD EPYC).", "r²SCAN relaxation of the cell, 2 runs (20 atoms): 208 to 900 s each on 16 vCPUs (AMD EPYC, Intel Xeon).", "r²SCAN bands in the DFT code (20 atoms): 108 s on 16 vCPUs (AMD EPYC)."]}